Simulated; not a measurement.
{"formula": "Sc", "space_group": "R-3m", "property": "Bader charges", "method": {"name": "r²SCAN, with Bader's analysis of the density", "program": "our DFT code", "known_error": "In our tests on over 100 crystals, our DFT code's and VASP's mean charges of an element differed by 0.01 e in the median, and by about 0.3 e at most, in perchlorates, where our DFT code's match a calculation with all the electrons."}, "notes": ["A Bader charge is not an oxidation state: in a salt it's usually smaller, and in an alloy it also counts how the atoms share the space.", "Our own script averages the atoms' charges, and gives any maximum of the density on a bond between two like atoms of a non-metal or metalloid to those atoms.", "Electrons between the atoms, as in an electride, count as an atom's unless the density has a maximum there.", "The remaining notes are on the crystal's structure and ground state.", "r²SCAN can give a metal moments that are too large, or that the real one lacks, and can choose the wrong order."], "caution": "Some of these results are doubtful; see the notes after them.", "values": {"mean_charges_e": {"Sc": null}, "mean_basin_volumes_Å3": {"Sc": 23.2}, "electrons_outside_the_atoms_per_formula_unit": null}, "structure": {"cell": {"a": 3.279, "c": 24.117}, "sites": [["Sc", "3a", 0, 0, 0], ["Sc", "6c", 0, 0, 0.2224]], "relaxed_in": "r²SCAN", "starting_structure": "a calculated one from the Open Quantum Materials Database"}, "ground_state": {"method": "r²SCAN", "program": "our DFT code", "energy_above_hull_meV_per_atom": 21, "magnetic_order": "antiferromagnetic"}, "notes_on_the_results": {"notes": ["The density has maxima away from the nuclei, whose 0.21 electrons per formula unit belong to no atom.", "Some are so faint that a small change of the density could remove them. Sc has +0.21 e with them and about +0.00 without, so its charge is not settled.", "The basins leave out 7% of the cell, where the density is under 0.001 electrons per bohr³ or belongs to no atom.", "The remaining notes are on the crystal's structure and ground state.", "Another structure of this formula, a measured one (COD 9011704) in space group P6_3/mmc, lies 21 meV per atom below the crystal.", "In its magnetic order, a distortion shifts atoms by up to 0.01 Å, which is averaged out in the structure that is given."]}, "run_times": {"this_property": ["Our DFT code, r²SCAN single point with Bader charges (12 atoms, 800 k-points, spin-polarised): 47 s on 16 vCPUs (AMD EPYC)."]}}